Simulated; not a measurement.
{"formula": "U2As", "space_group": "P2_1/m", "property": "electric field gradients and quadrupole couplings", "method": {"name": "r²SCAN", "program": "dft", "known_error": "In our tests on 74 crystals, none a known magnet or with a U, 83 quadrupole couplings lay typically 10% from the measured ones, but small ones can be far off, and in four salts with nearly degenerate d orbitals Fe's Mössbauer splittings were mostly 1.6 to 3 times too large."}, "notes": ["The gradients are for atoms at rest. Vzz is the tensor's principal value of largest size. A coupling is the size of eQVzz/h, for the isotope's tabulated quadrupole moment Q (Stone, IAEA, INDC(NDS)-0833, 2021). A site's number counts its element's sites in the structure's order.", "Spin–orbit coupling is left out, which can move the gradients at and beside U. In our tests it moved some heavy elements' by next to nothing, and Bi's in Bi₂Se₃ by over half.", "The gradients are those of the magnetic state, whose order, uneven filling of the orbitals or slight distortion can give a site a gradient or an asymmetry that the structure's symmetry forbids. Where it makes a site's atoms differ, the largest is given. An NQR line leaves out the hyperfine field of that order, which would split it.", "The remaining notes are on the crystal's structure and ground state.", "A partly filled 5f shell has several states in r²SCAN, and a calculation can end in one that is up to 0.1 eV per atom above the lowest, with another gap and another ranking of the magnetic orders. In our tests, r²SCAN's volumes for metals with moments on uranium ran from 4% too small to 7% too large.", "DFT can miss strong correlation in the 5f bands of uranium, so the real states at the Fermi level may be quite different.", "r²SCAN can give a metal moments that are too large, or that the real one lacks, and can choose the wrong order."], "caution": "Some of these results are doubtful; see the notes after them.", "values": {"sites": {"U1": {"Vzz_1e21_V_per_m2": null}, "U2": {"Vzz_1e21_V_per_m2": null}, "As": {"Vzz_1e21_V_per_m2": 3.31, "asymmetry": 0.86, "Vzz_axis": "towards a neighbouring U", "isotope": "75As", "quadrupole_coupling_size_MHz": 24.9, "highest_NQR_line_MHz": 13.9}}}, "structure": {"cell": {"a": 3.858, "b": 4.47, "c": 7.669, "beta": 96.75}, "sites": [["U", "2e", 0.1365, 0.25, 0.4656], ["U", "2e", 0.7889, 0.25, 0.1623], ["As", "2e", 0.6866, 0.25, 0.7758]], "relaxed_in": "r²SCAN", "starting_structure": "a calculated one from the Alexandria database"}, "ground_state": {"method": "r²SCAN", "program": "dft", "energy_above_hull_meV_per_atom": 135, "magnetic_order": "ferromagnetic"}, "notes_on_the_results": {"notes": ["In 10²¹ V/m², Vzz comes out as +20.1 (asymmetry 0.60) at U1 and +35.9 (asymmetry 0.04) at U2. That isn't given as a value, since the f shell may be partly filled, and this calculation can't be relied on for which of its orbitals are filled.", "By Löwdin's projections, As's p orbital along the axis of Vzz holds 1.10 electrons, and the two across it 1.15 each on average. These counts move charge from anions to cations, so they compare only between sites with like neighbours, and to about 0.03 electron. In our tests an imbalance of under 0.2 electron followed the gradient poorly.", "Where the asymmetry is near 1, Vzz's sign and axis say little.", "The remaining notes are on the crystal's structure and ground state.", "The ground state's moments on uranium are the spins alone, without the orbital moments that spin–orbit coupling brings. The real moments on uranium, and their order, may be quite different, and in many such metals they vanish."]}, "run_times": {"this_property": ["r²SCAN single point with electric field gradients, 2 runs (6 atoms, spin-polarised): 3.0 min (2,916 k-points) and 5.2 min (1,372 k-points) on 16 vCPUs.", "r²SCAN single point (6 atoms, 756 k-points, spin-polarised): 1.9 min on 16 vCPUs (Intel Xeon).", "Together these used 2.7 vCPU-hours."]}}